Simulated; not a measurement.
{"formula": "La2Sc3", "space_group": "R-3m", "property": "electric field gradients and quadrupole couplings", "method": {"name": "r²SCAN", "program": "dft", "known_error": "In our tests on 74 crystals, none a known magnet or with a U, 83 quadrupole couplings lay typically 10% from the measured ones, but small ones can be far off, and in four salts with nearly degenerate d orbitals Fe's Mössbauer splittings were mostly 1.6 to 3 times too large."}, "notes": ["The gradients are for atoms at rest. Vzz is the tensor's principal value of largest size. A coupling is the size of eQVzz/h, for the isotope's tabulated quadrupole moment Q (Stone, IAEA, INDC(NDS)-0833, 2021). A site's number counts its element's sites in the structure's order.", "The gradients are those of the magnetic state, whose order, uneven filling of the orbitals or slight distortion can give a site a gradient or an asymmetry that the structure's symmetry forbids. Where it makes a site's atoms differ, the largest is given. An NQR line leaves out the hyperfine field of that order, which would split it."], "caution": "Some of these results are doubtful; see the notes after them.", "values": {"sites": {"La": {"Vzz_1e21_V_per_m2": -5.37, "asymmetry": 0.0, "isotope": "139La", "quadrupole_coupling_size_MHz": 26.8, "highest_NQR_line_MHz": 5.74}, "Sc1": {"Vzz_1e21_V_per_m2": 1.67, "asymmetry": 0.0, "Vzz_axis": "along c", "isotope": "45Sc", "quadrupole_coupling_size_MHz": 8.86, "highest_NQR_line_MHz": 1.9}, "Sc2": {"Vzz_1e21_V_per_m2": 1.86, "asymmetry": 0.0, "Vzz_axis": "along c", "isotope": "45Sc", "quadrupole_coupling_size_MHz": 9.92, "highest_NQR_line_MHz": 2.13}}}, "structure": {"cell": {"a": 3.487, "c": 41.404}, "sites": [["La", "6c", 0, 0, 0.4009], ["Sc", "3a", 0, 0, 0], ["Sc", "6c", 0, 0, 0.1973]], "relaxed_in": "r²SCAN", "starting_structure": "a calculated one from the Alexandria database"}, "ground_state": {"method": "r²SCAN", "program": "dft", "energy_above_hull_meV_per_atom": 102, "magnetic_order": "antiferromagnetic"}, "notes_on_the_results": {"notes": ["At La, a coarser mesh of k-points may change the gradient by up to a quarter, or by 0.04 × 10²¹ V/m² where it is small.", "The remaining notes are on the crystal's structure and ground state.", "DFT often gives a metal weak moments that the real one lacks, so this one's may not be real."]}, "run_times": {"this_property": ["r²SCAN single point with electric field gradients, 3 runs (5 atoms, spin-polarised): from 7.6 min (1,568 k-points) to 18 min (2,888 k-points) on 16 vCPUs (Intel Xeon), summing to 41 min."]}}